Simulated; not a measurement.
{"formula": "NiBiSb", "space_group": "Pmn2_1", "property": "Bader charges", "method": {"name": "r²SCAN, with Bader's analysis of the density", "program": "our DFT code", "known_error": "In our tests on over 100 crystals, our DFT code's and VASP's mean charges of an element differed by 0.01 e in the median, and by about 0.3 e at most, in perchlorates, where our DFT code's match a calculation with all the electrons."}, "notes": ["A Bader charge is not an oxidation state: in a salt it's usually smaller, and in an alloy it also counts how the atoms share the space.", "Our own script averages the atoms' charges, and gives any maximum of the density on a bond between two like atoms of a non-metal or metalloid to those atoms.", "Electrons between the atoms, as in an electride, count as an atom's unless the density has a maximum there.", "The values leave out spin–orbit coupling."], "structure": {"cell": {"a": 3.916, "b": 5.333, "c": 6.468}, "sites": [["Ni", "2a", 0, 0.2305, 0], ["Bi", "2a", 0, 0.4711, 0.3592], ["Sb", "2a", 0, 0.0281, 0.6454]], "relaxed_in": "r²SCAN", "starting_structure": "a calculated one from the Alexandria database"}, "values": {"mean_charges_e": {"Ni": -0.28, "Bi": 0.21, "Sb": 0.07}, "mean_basin_volumes_Å3": {"Ni": 14.5, "Bi": 27.0, "Sb": 26.0}}, "ground_state": {"method": "r²SCAN", "program": "our DFT code", "energy_above_hull_meV_per_atom": 83, "magnetic_order": "none"}, "run_times": {"this_property": ["Our DFT code, r²SCAN single point with Bader charges (6 atoms, 672 k-points): 73 s on 4 vCPUs (Intel Xeon)."]}}